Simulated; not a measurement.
{"formula": "Tl2RhF8", "space_group": "C2/m", "property": "orbital make-up of the electronic states", "method": {"name": "r²SCAN, with Löwdin's projections of the states", "program": "our DFT code", "known_error": "In our tests on 61 crystals, our DFT code and VASP agreed within 0.05 eV on a centre and 1 point on a share nine times in ten, but another choice of orbitals often changes a share by 10 to 60% of itself, and typically moves a centre by 0.1 eV, or by 0.3 for an early metal's d and 0.7 for a metal's p."}, "notes": ["Our DFT code projects the states on free atoms' orbitals, made orthogonal by Löwdin's method, and our own script averages over energy, so counts and shares are approximate.", "A shell's centre is the mean energy of the middle 80% of its filled states, over all its element's atoms, and its marks are the means around their 10% and 90% points. Its count includes its share of the bonds, so a formally empty shell has one too.", "What a shell has below the lowest energy that is counted, as in the 2s bands of N, O and F, is left out, so its count can be short.", "Energies are from the Fermi level, and states are counted down to −12 eV, or −17 for Tl 6s. A shell may have gaps between its marks, so its centre is a mean and needn't be a level. Weight in a distant band can pull a mark far out, and the centre too.", "Densities of states are of both spins, and are converged to about 5%, except beside narrow peaks and in dips. Those at the Fermi level are averaged over about 0.1 eV, so beside a steep edge they take in its tail.", "The rest of the states lies in shells that aren't named, such as most elements' outer s, or in no orbital, as between the atoms. Most metals' empty p shells aren't projected on, so their neighbours' counts and shares take in part of that weight.", "These states are calculated without spin–orbit coupling, which would split Tl 6p."], "caution": "The crystal's structure or ground state is in some doubt; see the notes after the results.", "structure": {"cell": {"a": 9.56, "b": 7.289, "c": 4.619, "beta": 109.17}, "sites": [["Tl", "4i", 0.3346, 0, 0.6368], ["Rh", "2a", 0, 0, 0], ["F", "4i", 0.1207, 0, 0.7307], ["F", "4i", 0.4143, 0, 0.1966], ["F", "8j", 0.1438, 0.1806, 0.251]], "relaxed_in": "r²SCAN", "starting_structure": "a calculated one from the Alexandria database"}, "values": {"filled_shells": {"Tl 6s": {"electrons_per_atom": 1.0, "centre_eV": -5.25, "lower_mark_eV": -8.1, "upper_mark_eV": -0.2}, "Tl 6p": {"electrons_per_atom": 0.5, "centre_eV": -5.67, "lower_mark_eV": -7.1, "upper_mark_eV": -3.0}, "Rh 4d": {"electrons_per_atom": 7.0, "centre_eV": -2.71, "lower_mark_eV": -7.0, "upper_mark_eV": -0.8}, "F 2p": {"electrons_per_atom": 5.5, "centre_eV": -4.97, "lower_mark_eV": -7.2, "upper_mark_eV": -3.5}}, "states_at_the_fermi_level_per_eV_per_atom": 0.22, "mean_states_per_eV_per_atom_in_ranges_from_the_fermi_level": {"−1.5 to 0 eV": 0.39, "−0.3 to 0 eV": 0.17, "0 to 0.3 eV": 0.26, "0 to 1.5 eV": 0.19}, "shares_at_the_fermi_level_percent": {"Tl 6s": 44, "F 2p": 30, "Rh 4d": 16, "Tl 6p": 3, "the rest": 6}, "states_at_the_fermi_level_per_eV_per_atom_of_its_element": {"Tl 6s": 0.53, "Tl 6p": 0.035, "Rh 4d": 0.38, "F 2p": 0.09}}, "ground_state": {"method": "r²SCAN", "program": "our DFT code", "energy_above_hull_meV_per_atom": 70, "magnetic_order": "none"}, "notes_on_the_results": {"notes": ["Within 1.5 eV of the Fermi level the density of states, per eV and atom and averaged over about 0.1 eV, is highest (1.45) at −0.90 eV. It stays above half of that from −1.03 to −0.78 eV. Within 1.5 eV of the Fermi level it is lowest (0.045) at +1.40 eV.", "The remaining notes are on the crystal's structure and ground state.", "In our runs, under 1% of the halogen-rich crystals that began from a measured structure were metals without moments. So the real crystal may distort, split its valences or take moments, and have a gap, though HSE06 seldom opened one in such a metal's own structure."]}, "run_times": {"this_property": ["Our DFT code, r²SCAN single point with density of states (11 atoms, 288 k-points, 2,160-point k-mesh for the density of states): 31 s on 16 vCPUs (Intel Xeon)."]}}